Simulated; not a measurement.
{"formula": "Ti3IrN", "space_group": "Imma", "property": "orbital make-up of the electronic states", "method": {"name": "r²SCAN, with Löwdin's projections of the states", "program": "our DFT code", "known_error": "In our tests on 61 crystals, our DFT code and VASP agreed within 0.05 eV on a centre and 1 point on a share nine times in ten, but another choice of orbitals often changes a share by 10 to 60% of itself, and typically moves a centre by 0.1 eV, or by 0.3 for an early metal's d and 0.7 for a metal's p."}, "notes": ["Our DFT code projects the states on free atoms' orbitals, made orthogonal by Löwdin's method, and our own script averages over energy, so counts and shares are approximate.", "A shell's centre is the mean energy of the middle 80% of its filled states, over all its element's atoms, and its marks are the means around their 10% and 90% points. Its count includes its share of the bonds, so a formally empty shell has one too.", "What a shell has below the lowest energy that is counted, as in the 2s bands of N, O and F, is left out, so its count can be short.", "Energies are from the Fermi level, and states are counted down to −12 eV. A shell may have gaps between its marks, so its centre is a mean and needn't be a level. Weight in a distant band can pull a mark far out, and the centre too.", "Densities of states are of both spins, and are converged to about 5%, except beside narrow peaks and in dips. Those at the Fermi level are averaged over about 0.1 eV, so beside a steep edge they take in its tail.", "The rest of the states lies in shells that aren't named, such as most elements' outer s, or in no orbital, as between the atoms. Most metals' empty p shells aren't projected on, so their neighbours' counts and shares take in part of that weight.", "These states are calculated without spin–orbit coupling, which would split Ir 5d."], "structure": {"cell": {"a": 5.773, "b": 8.095, "c": 5.809}, "sites": [["Ti", "4e", 0, 0.25, 0.0791], ["Ti", "8g", 0.25, 0.5452, 0.25], ["Ir", "4e", 0, 0.25, 0.5066], ["N", "4a", 0, 0, 0]], "relaxed_in": "r²SCAN", "starting_structure": "a calculated one from the Alexandria database"}, "values": {"filled_shells": {"Ti 3d": {"electrons_per_atom": 2.7, "centre_eV": -2.43, "lower_mark_eV": -5.5, "upper_mark_eV": -0.4}, "Ir 5d": {"electrons_per_atom": 7.9, "centre_eV": -3.2, "lower_mark_eV": -4.1, "upper_mark_eV": -2.0}, "N 2p": {"electrons_per_atom": 4.2, "centre_eV": -5.41, "lower_mark_eV": -6.6, "upper_mark_eV": -3.7}}, "states_at_the_fermi_level_per_eV_per_atom": 0.34, "mean_states_per_eV_per_atom_in_ranges_from_the_fermi_level": {"−1.5 to 0 eV": 0.65, "−0.3 to 0 eV": 0.41, "0 to 0.3 eV": 0.37, "0 to 1.5 eV": 0.88}, "shares_at_the_fermi_level_percent": {"Ti 3d": 78, "Ir 5d": 9, "N 2p": 2, "the rest": 11}, "states_at_the_fermi_level_per_eV_per_atom_of_its_element": {"Ti 3d": 0.45, "Ir 5d": 0.16, "N 2p": 0.029}}, "ground_state": {"method": "r²SCAN", "program": "our DFT code", "energy_above_hull_meV_per_atom": 0, "magnetic_order": "none"}, "notes_on_the_results": {"notes": ["Within 1.5 eV of the Fermi level the density of states, per eV and atom and averaged over about 0.1 eV, is highest (1.20) at +0.95 eV. Within 1.5 eV of the Fermi level it is lowest (0.33) at +0.10 eV."]}, "run_times": {"this_property": ["Our DFT code, r²SCAN single point with density of states (10 atoms, 9×9×9 k-mesh, 16×16×16 k-mesh for the density of states): 39 s on 16 vCPUs (AMD EPYC)."]}}